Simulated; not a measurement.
{"formula": "WRh3Zn2", "space_group": "P4/mmm", "property": "relaxed structure and formation energy", "method": {"name": "r²SCAN", "program": "dft", "known_error": "On alloys and other crystals with few anions or none in our tests, it missed measured formation enthalpies by 0.05 eV per atom and volumes by 1.5% on average. Its competing phases and elements may have used any of our builds. Put on one zero, their energies agreed within 0.13 meV per atom in nine of ten, but about one magnetic run in fifty ended in another state."}, "notes": ["A learned potential took the relaxation's first steps, and DFT finished it. No distortion of lower symmetry was looked for, except any that an order of spins or orbitals brings, so the crystal may be unstable against one.", "The values with spin–orbit coupling rest on a further run, with no atom moved. All the others leave it out.", "The hull is built from a list of measured and predicted phases of these elements, in the same method. Most of those were relaxed by a learned potential and then loosely by DFT, which in a few left the potential's cell as it was.", "In our tests the cohesive energies of 22 transition metals missed by 0.4 eV per atom on average, and a compound carries its elements' errors in proportion.", "The states at the Fermi level are averaged over about 0.1 eV.", "A label such as Rh1 counts that element's sites, in the structure's order.", "The formation energy is relative to bcc W, fcc Rh and hcp Zn.", "Our list of phases has no other structure of this formula, so none was compared."], "structure": {"cell": {"a": 2.847, "c": 10.174}, "sites": [["W", "1a", 0, 0, 0], ["Rh", "1d", 0.5, 0.5, 0.5], ["Rh", "2h", 0.5, 0.5, 0.1767], ["Zn", "2g", 0, 0, 0.3429]], "relaxed_in": "r²SCAN", "before_relaxation": {"source": "a calculated one from the Alexandria database", "space_group": "P4/mmm", "cell": {"a": 2.871, "c": 10.35}, "sites": [["W", "1a", 0, 0, 0], ["Rh", "1d", 0.5, 0.5, 0.5], ["Rh", "2h", 0.5, 0.5, 0.1748], ["Zn", "2g", 0, 0, 0.3416]]}}, "values": {"formation_energy_eV_per_atom": -0.364, "energy_above_hull_meV_per_atom": 37, "cohesive_energy_eV_per_atom": 4.9, "band_gap_eV": 0.0, "states_at_fermi_level_per_eV_per_atom": 0.55, "unenhanced_sommerfeld_coefficient_mJ_per_K2_per_mol_of_atoms": 1.29, "density_g_per_cm3": 12.55, "volume_Å3_per_atom": 13.75, "magnetic_order": "none", "formation_energy_with_spin_orbit_eV_per_atom": -0.358, "band_gap_with_spin_orbit_eV": 0.0, "states_at_fermi_level_with_spin_orbit_per_eV_per_atom": 0.55, "dimensions_of_bonding": 3, "is_polar": false, "nearest_neighbours_Å": {"Rh–Zn": 2.57, "W–Rh": 2.7}, "neighbours": {"W": "8 Rh at 2.70 Å and 4 W at 2.85 Å [cuboctahedron]", "Rh1": "8 Zn at 2.57 Å and 4 Rh at 2.85 Å [cuboctahedron]", "Rh2": "4 Zn at 2.63 Å, 4 W at 2.70 Å and 4 Rh at 2.85 Å [cuboctahedron]", "Zn": "8 Rh (4 at 2.57 and 4 at 2.63 Å) and 4 Zn at 2.85 Å"}, "shortest_distances_of_other_pairs_Å": {"W–Zn": 3.49}, "lowest_mixture_of_other_formulas": [{"formula": "WRh6Zn5", "space_group": "Cmmm", "share_of_atoms": 0.8, "formation_energy_eV_per_atom": -0.452, "structure_is_by_analogy": true}, {"formula": "WRh2", "space_group": "Pnma", "share_of_atoms": 0.15, "formation_energy_eV_per_atom": -0.264, "structure_is_from": "Alexandria"}, {"formula": "W", "share_of_atoms": 0.05}], "energy_above_that_mixture_meV_per_atom": 37}, "notes_on_the_results": {"notes": ["No lower state came from starting with parallel or opposed spins."]}, "run_times": {"relaxation_and_ground_state": ["The learned potential PET-MAD, first guess at the structure, which DFT may not use (6 atoms): 16 s on 4 vCPUs (AMD EPYC).", "r²SCAN single point, 11 runs: from 7 s (6 atoms, 392 k-points, light settings) to 21 s (12 atoms, 200 k-points, spin-polarised, light settings) on 4 vCPUs (AMD EPYC), summing to 2.3 min.", "r²SCAN relaxation (6 atoms, 486 k-points, 6 steps): 14 s on 4 vCPUs (AMD EPYC).", "r²SCAN relaxation (6 atoms, 1,152 k-points, 4 steps): 7 s on 16 vCPUs (AMD EPYC).", "r²SCAN single point with band energies (6 atoms, 512 k-points, bands at 256 k-points): 18 s on 4 vCPUs (AMD EPYC).", "r²SCAN single point with density of states (6 atoms, 200 k-points, 1,600-point k-mesh for the density of states): 11 s on 4 vCPUs (AMD EPYC).", "r²SCAN+SOC single point with density of states (6 atoms, 200 k-points, 1,600-point k-mesh for the density of states): 14 s on 16 vCPUs (AMD EPYC).", "Together these used 19 vCPU-minutes."]}}